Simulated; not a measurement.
{"formula": "La4Ni3Sn", "space_group": "Pmm2", "property": "electric field gradients and quadrupole couplings", "method": {"name": "r²SCAN", "program": "our DFT code", "known_error": "In our tests on 74 crystals, 83 quadrupole couplings of various elements lay typically 10% from the measured ones, and within 25% four times in five, though small ones can be far off."}, "notes": ["The gradients are for atoms at rest. Vzz is the tensor's principal value of largest size. A coupling is the size of eQVzz/h, for the isotope's tabulated quadrupole moment Q (Stone, IAEA, INDC(NDS)-0833, 2021). A site's number counts its element's sites in the structure's order.", "Spin–orbit coupling is left out, which can move the gradients at and beside Sn. In our tests it moved some heavy elements' by next to nothing, and Bi's in Bi₂Se₃ by over half."], "caution": "Some of these results are doubtful; see the notes after them.", "structure": {"cell": {"a": 4.473, "b": 4.549, "c": 9.871}, "sites": [["La", "1a", 0, 0, 0], ["La", "1b", 0, 0.5, 0.3298], ["La", "1c", 0.5, 0, 0.4973], ["La", "1d", 0.5, 0.5, 0.7672], ["Ni", "1a", 0, 0, 0.6855], ["Ni", "1b", 0, 0.5, 0.5989], ["Ni", "1c", 0.5, 0, 0.2298], ["Sn", "1d", 0.5, 0.5, 0.0958]], "relaxed_in": "r²SCAN", "starting_structure": "a guess, made by putting other elements into a known structure and scaling its cell"}, "values": {"sites": {"La1": {"Vzz_1e21_V_per_m2": 8.85, "asymmetry": 0.31, "Vzz_axis": "along c (towards a neighbouring Ni)", "isotope": "139La", "quadrupole_coupling_size_MHz": 44.1, "highest_NQR_line_MHz": 9.35}, "La2": {"Vzz_1e21_V_per_m2": -3.96, "asymmetry": 0.58, "Vzz_axis": "along a", "isotope": "139La", "quadrupole_coupling_size_MHz": 19.7, "highest_NQR_line_MHz": 4.08}, "La3": {"Vzz_1e21_V_per_m2": -10.8, "asymmetry": 0.93, "Vzz_axis": "along a", "isotope": "139La", "quadrupole_coupling_size_MHz": 53.8, "highest_NQR_line_MHz": 10.4}, "La4": {"Vzz_1e21_V_per_m2": -1.41, "asymmetry": 0.94, "Vzz_axis": "along a", "isotope": "139La", "quadrupole_coupling_size_MHz": 7.0, "highest_NQR_line_MHz": 1.36}, "Ni1": {"Vzz_1e21_V_per_m2": -5.26, "asymmetry": 0.05, "isotope": "61Ni", "quadrupole_coupling_size_MHz": 20.6, "highest_NQR_line_MHz": 10.3}, "Ni2": {"Vzz_1e21_V_per_m2": -8.38, "asymmetry": 0.64, "isotope": "61Ni", "quadrupole_coupling_size_MHz": 32.8, "highest_NQR_line_MHz": 17.5}, "Ni3": {"Vzz_1e21_V_per_m2": 6.42, "asymmetry": 0.43, "isotope": "61Ni", "quadrupole_coupling_size_MHz": 25.1, "highest_NQR_line_MHz": 13.0}, "Sn": {"Vzz_1e21_V_per_m2": 3.69, "asymmetry": 0.85}}}, "ground_state": {"method": "r²SCAN", "program": "our DFT code", "energy_above_hull_meV_per_atom": 80, "magnetic_order": "none"}, "notes_on_the_results": {"notes": ["The gradient at Ni1, Ni2 and Ni3 is less sure than the known error says. In our repeats of gradients over 0.3 × 10²¹ V/m² that passed our other checks, our DFT code's and VASP's sizes differed by over a quarter at 17 of 48 sites of Ni and 12 of 44 of Ir, against 4% of all others.", "At Ni1, Ni2, Ni3 and Sn, a coarser mesh of k-points may change the gradient by up to a quarter, or by 0.04 × 10²¹ V/m² where it is small.", "Where the asymmetry is near 1, Vzz's sign and axis say little.", "The remaining notes are on the crystal's structure and ground state.", "The crystal's relaxation moved far from the starting structure."]}, "run_times": {"this_property": ["Our DFT code, r²SCAN single point with electric field gradients, 2 runs (8 atoms): 35 s (896 k-points) and 60 s (2,028 k-points) on 16 vCPUs (AMD EPYC)."]}}